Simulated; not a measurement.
{"formula": "NaAgSnCl4", "space_group": "Imma", "property": "band gap", "method": {"name": "HSE06, without phonons or spin–orbit coupling, but for the values that name the coupling", "program": "dft", "known_error": "In our tests on 80 compounds of Cu or Ag, HSE06 missed the measured gap by 0.35 eV on average, and was usually too narrow."}, "notes": ["The change that spin–orbit coupling makes to the gap is from HSE06 made self-consistent with it.", "Coordinates of k are in the reciprocal axes of the conventional cell."], "values": {"band_gap_eV": 3.57, "gap_type": "indirect", "valence_top_at": "zone-boundary point k = (0, 0, 1)", "conduction_bottom_at": "zone-boundary point k = (0.5, 0, 0.5)", "least_direct_gap_eV": 3.73, "least_direct_gap_at": "zone-boundary point k = (0.5, 0, 0.5)", "band_gap_with_spin_orbit_eV": 3.52, "least_direct_gap_with_spin_orbit_eV": 3.69}, "structure": {"cell": {"a": 7.913, "b": 8.373, "c": 11.255}, "sites": [["Na", "4c", 0.25, 0.25, 0.25], ["Ag", "4e", 0, 0.25, 0.6527], ["Sn", "4a", 0, 0, 0], ["Cl", "8h", 0, 0.0216, 0.2491], ["Cl", "8i", 0.2461, 0.25, 0.001]], "relaxed_in": "r²SCAN+rVV10", "starting_structure": "a calculated one from the Alexandria database"}, "ground_state": {"method": "r²SCAN+rVV10", "program": "dft", "energy_above_hull_meV_per_atom": 62, "band_gap_eV": 2.89, "band_gap_with_spin_orbit_eV": 2.84, "magnetic_order": "none"}, "run_times": {"this_property": ["HSE06 single point with band energies, 2 runs (14 atoms): 8 s (16 k-points, bands at 2 k-points) and 37 s (3×3×3 k-mesh, bands at 6 k-points) on 16 vCPUs.", "HSE06+SOC single point with band energies (14 atoms, 16 k-points, bands at 2 k-points): 2.6 min on 32 vCPUs (Intel Xeon).", "Together these used 94 vCPU-minutes."]}}